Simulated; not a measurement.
{"step": "Al(CH3)F* → Al(CH3)* + F*", "face": "Al₃Ta(110)", "about": "Part of a network of reactions for the thermal atomic layer deposition of Al3Ta on itself. The slab was cut from the crystal at rev-vdW-DF2's lattice (a = 3.846, c = 8.550 Å), and is 8.1 Å thick, with its lowest 57% of atoms held and Al outermost. In rev-vdW-DF2 it had the lowest surface energy of 23 endings of 9 low-index faces that aren't polar, each in its smallest cell, at chemical potentials midway between those of the film's equilibria with its two neighbouring solids. In rev-vdW-DF2's tests of this slab with Cl, CO and an adatom, a finer k-mesh than the energies' moved an energy of adsorption by up to 0.01 eV (0.7%), a wider cell (where the site was the same) by 0.01 eV (0.6%), and more held layers by 0.04 eV (2.3%), where the percentages are of those energies' mean size.", "method": "Plane-wave PAW DFT in our DFT code. rev-vdW-DF2 made the structures and vibrations, from starts that learned potentials proposed, and r²SCAN+rVV10, optB88-vdW and RPBE are single points on those structures. optB88-vdW is close kin to rev-vdW-DF2, so their agreement shows little, and RPBE has no dispersion, so it binds large fragments too weakly. A star marks what is adsorbed. Each fragment is alone in its cell on a clean face, where a film that grows is crowded and rough. Energies are electronic, with no zero-point energy unless they say so. The slab is Al66Ta18, with its lowest 48 atoms held, in a cell of 1.40 nm² by 25 Å, with a dipole correction. Its k-mesh is 2×2 shifted for structures and 3×3 for energies, which are extrapolated from a Gaussian smearing of 0.2 eV. Each energy had a search for lower electronic states. rev-vdW-DF2's also tested for a magnet, and the other methods have spin only where it found one. Wavenumbers are with the slab held still, so by the reduced mass the stretch of a bond to one of its atoms is too low, by up to about half where that atom is much the lighter. Reactants and products are each at their lowest found, and apart, from runs that aren't among those timed here. Atoms count as bonded within 1.22 times the sum of their covalent radii plus 0.1 Å, and hollows of different stacking aren't told apart.", "search": "The learned potential PET-MAD began 18 scans and 40 guesses with the bonds half made, and refined the lowest, which it also tried at 24 other places. Another learned potential climbed from 32 copies of the lowest tops. DFT tried 2 of the lowest paths, and a lower one may exist. Moves between sites and conformers are taken to be faster than the step. One calculator jumped between all these structures, which is the likely cause of any warning on its trajectory's energy.", "known_errors": ["Against 15 barriers of small molecules on Ru, Rh, Ir and NiAl, derived from measurements (three are those of functionals that match molecular beams, one of them RPBE), the mean absolute error was 0.41 eV (46% of the mean size) in rev-vdW-DF2, 0.50 (55%) in r²SCAN+rVV10, 0.35 (39%) in optB88-vdW and 0.16 (18%) in RPBE. On average rev-vdW-DF2 put the 7 from the gas 0.56 eV (77%) too low, the 5 splittings on the surface 0.29 eV (31%) too low and the 3 recombinations 0.28 eV (22%) too high. In rev-vdW-DF2, 29 differences between them of over 0.2 eV (0.87 on average) were 58% off, and 86% had the right sign. So rev-vdW-DF2 missed our pass mark (0.2 eV and 25%, with differences under 50% off and 85% right in sign). RPBE met it. Trends between faces are barely tested. No measured case had a halogen, a precursor or a large ligand, or was on Mo or a silicide.", "In all 26 whole reactions that were checked against tabulated enthalpies (of metal halides, carbonyls and RuO₄), all four methods put the way from the gaseous precursor to the film too far uphill, by a mean 1.6 to 1.9 eV a molecule (47% to 57% of the mean size). Their spread doesn't show this error, and how it's shared among the steps is unknown.", "A random 162 steps were searched again on PET-MAD alone, about three times as hard and from another seed. In rev-vdW-DF2 its top was over 0.1 eV lower (about 14% of a typical barrier) in 24, and that much higher in 11. Only 10 of the lower ones were converged saddles that lead to the products, and those were at most 0.5 eV lower.", "As a test of the program alone, VASP made r²SCAN+rVV10 single points on the same structures for 1099 steps of smaller fragments without spin. Its barriers differed from our DFT code's by a mean 0.004 eV (0.6% of their mean size), and by at most 0.03."], "outcome": "The top is a saddle that was converged on DFT's forces, with a negative curvature along its mode. DFT relaxations from its two sides gave the structures before and after it. Those could stop at 0.05 eV/Å, so either may be a shelf and no true minimum.", "top_above_the_reactants_eV": {"rev-vdW-DF2": 0.57, "r²SCAN+rVV10": 0.66, "optB88-vdW": 0.58, "RPBE": 0.55, "range": "0.11 eV, 19% of their mean size (0.09 eV without RPBE)"}, "reaction_energy_eV": {"rev-vdW-DF2": 0.67, "r²SCAN+rVV10": 0.76, "optB88-vdW": 0.69, "RPBE": 0.62, "range": "0.14 eV, 20% of their mean size (0.09 eV without RPBE)", "signs": "agree"}, "rates": {"about": "By transition-state theory, at kT/h over the highest in free energy of the top and the two sides, with no tunnelling, diffusion or count of equivalent paths. Where two fragments meet, a constant is per site, and is to be multiplied by both coverages. The adsorbate's atoms vibrate harmonically on a rigid slab, with imaginary modes and those under 50 cm⁻¹ raised to that, which understates the entropy of what is loosely bound.", "°C": [200, 300, 400], "forward": {"rev-vdW-DF2_zero_point_change_to_the_top_eV": -0.02, "rev-vdW-DF2_prefactor_over_the_top_at_300_°C_per_s": "1.2e+13", "log10_rate_constant_per_s": {"rev-vdW-DF2": [6.5, 7.8, 8.8], "r²SCAN+rVV10": [5.6, 7.0, 8.1], "optB88-vdW": [6.3, 7.7, 8.6], "RPBE": [7.1, 8.3, 9.1], "range": [1.5, 1.3, 1.0], "range_without_RPBE": [0.9, 0.8, 0.7]}}, "backward": {"rev-vdW-DF2_zero_point_change_to_the_top_eV": -0.01, "rev-vdW-DF2_prefactor_over_the_top_at_300_°C_per_s": "3.9e+12", "log10_rate_constant_per_s": {"rev-vdW-DF2": [13.0, 13.1, 13.1], "r²SCAN+rVV10": [13.0, 13.1, 13.1], "optB88-vdW": [13.0, 13.1, 13.1], "RPBE": [13.0, 13.1, 13.1], "range": [0.0, 0.0, 0.0], "range_without_RPBE": [0.0, 0.0, 0.0]}}}, "in_rev-vdW-DF2": {"apart": {"Al(CH3)F*": "Al to 4 Al and 1 Ta; F to 1 Al", "Al(CH3)*": "Al to 4 Al and 1 Ta", "F*": "F to 2 Al"}, "along_the_path": {"before": {"eV_against_the_top_on_the_structures_mesh": -0.54, "parting_Al1–F6_Å": 1.86, "bonded": "Al to 4 Al and 1 Ta; F to 1 Al"}, "top": {"eV_against_the_top_on_the_structures_mesh": 0.0, "parting_Al1–F6_Å": 2.53, "bonded": "Al to 4 Al and 1 Ta; F to 2 Al"}, "after": {"eV_against_the_top_on_the_structures_mesh": -0.04, "parting_Al1–F6_Å": 2.82, "bonded": "Al to 4 Al and 1 Ta; F to 2 Al"}}, "at_the_top": {"bonds_to_the_slab_Å": {"Al1–Ta(s)": [2.59], "Al1–Al(s)": [2.84, 2.9, 2.95, 3.04], "F6–Al(s)": [1.84, 2.25]}, "own_bonds_Å": {"Al1–C2": 1.96, "C2–H3": 1.1, "C2–H4": 1.1, "C2–H5": 1.1}, "bader_charge_e": -0.57, "bader_charges_e": {"Al1": 1.09, "C2": -0.73, "H3": 0.01, "H4": 0.01, "H5": 0.02, "F6": -0.97}, "work_function_eV": {"clean": 4.01, "with_it": 4.0}, "d_band_centre_of_the_bonded_atoms_when_clean_eV": 0.47, "largest_move_of_a_slab_atom_Å": 0.14, "wavenumbers_cm-1": "104i 43 50 91 109 128 163 232 384 616 642 653 1170 1390 1393 2938 3007 3028", "structure_Å": "Al1 0.00 0.00 1.34; C2 -0.12 0.07 3.29; H3 -1.06 -0.40 3.62; H4 -0.09 1.09 3.68; H5 0.70 -0.51 3.74; F6 0.36 -2.50 1.52; Ta(s) 0.09 -0.11 -1.25; Al(s) 1.50 -2.33 0.08; Al(s) -1.29 2.15 0.01; Al(s) -1.30 -2.29 0.01; Al(s) 1.47 2.13 0.01"}}, "notes": ["In rev-vdW-DF2, r²SCAN+rVV10, optB88-vdW, RPBE the top lies below the reactants or the products, so the barrier is only the rise to the higher of those."], "run_times": ["a search for a fragment's poses with the learned potential PET-MAD (90 atoms): 387 s on 16 vCPUs (AMD EPYC).", "a search for a step's saddles with the learned potential PET-MAD (90 atoms): 703 s on 16 vCPUs (AMD EPYC).", "rev-vdW-DF2 search for a saddle and its ends in our DFT code, with the learned potential PET-MAD choosing the steps (90 atoms): 945 s on 16 vCPUs (Intel Xeon).", "rev-vdW-DF2 relaxation of a slab in our DFT code (84 atoms): 35 s on 16 vCPUs (AMD EPYC).", "rev-vdW-DF2 single point on a slab in our DFT code, with a search for lower electronic states, 3 runs (84 to 90 atoms): 18 to 240 s each on 16 vCPUs (AMD EPYC).", "r²SCAN+rVV10 single point on a slab in our DFT code, with a search for lower electronic states, 2 runs (84 to 90 atoms): 126 to 174 s each on 16 vCPUs (AMD EPYC).", "optB88-vdW single point on a slab in our DFT code, with a search for lower electronic states, 2 runs (84 to 90 atoms): 29 to 138 s each on 16 vCPUs (AMD EPYC, Intel Xeon).", "RPBE single point on a slab in our DFT code, with a search for lower electronic states, 2 runs (84 to 90 atoms): 28 to 39 s each on 16 vCPUs (AMD EPYC).", "searches for saddles and their ends with a learned potential, and not DFT (90 atoms): 10 s on one shared H100.", "rev-vdW-DF2 force constants of an adsorbate by finite differences in our DFT code (90 atoms): 556 s on 16 vCPUs (AMD EPYC)."]}